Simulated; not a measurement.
{"formula": "AgInCr4S8", "space_group": "F-43m", "property": "band gap and magnetic moments under pressure", "method": {"name": "r²SCAN, from cells of slightly less and more volume with the shape and atoms relaxed, at 0 K", "program": "dft", "known_error": "In our tests of r²SCAN on nine mostly stiff crystals without moments, the gap's dE/d ln V was on average 1.0 eV from the measured one and its dE/dP 7 meV per GPa, though a soft crystal's error per GPa can be many times that, and those tests say nothing of a magnet's slopes."}, "notes": ["The remaining notes are on the crystal's structure and ground state.", "r²SCAN can choose the wrong magnetic order, or give one to a crystal that really has none."], "caution": "The crystal's structure or ground state is in some doubt; see the notes after the results.", "structure": {"cell": {"a": 10.245}, "sites": [["Ag", "4a", 0, 0, 0], ["In", "4c", 0.25, 0.25, 0.25], ["Cr", "16e", 0.6291, 0.6291, 0.6291], ["S", "16e", 0.3891, 0.3891, 0.3891], ["S", "16e", 0.8606, 0.8606, 0.8606]], "relaxed_in": "r²SCAN", "starting_structure": "a calculated one from the Materials Project"}, "values": {"gap_slope_with_pressure_meV_per_GPa": -23.9, "gap_slope_with_log_volume_eV": 2.11, "least_direct_gap_slope_with_log_volume_eV": 1.96, "log_moment_slope_with_log_volume": 0.41, "hydrostatic_bulk_modulus_GPa": 88.4}, "ground_state": {"method": "r²SCAN", "program": "dft", "energy_above_hull_meV_per_atom": 0, "band_gap_eV": 0.72, "magnetic_order": "ferromagnetic"}, "notes_on_the_results": {"notes": ["With 2% less and more volume (steps of 0.02 in ln V), and the shape and atoms relaxed, in the same magnetic order, the pressure changes by +1.85 and −1.69 GPa, which is a bulk modulus of 88.4 GPa.", "The r²SCAN gap changes by −45 meV when squeezed and by +39 meV when stretched, so dE/d ln V is 2.11 eV and dE/dP is −23.9 meV per GPa.", "The least direct gap changes by −42 meV when squeezed and by +37 meV when stretched, so its dE/d ln V is 1.96 eV and its dE/dP is −22.2 meV per GPa.", "The integral of the spin density's size, which is 0.98 μB per atom, changes by −0.80% when squeezed and by +0.82% when stretched, so d ln m/d ln V is 0.41. The net moment doesn't change.", "The remaining notes are on the crystal's structure and ground state.", "The gap depends on the magnetic order: on the k-points of the final runs in r²SCAN, an order with opposed spins at +5.1 meV per Cr has a gap about 0.7 eV wider than the given order's.", "Without a U, the gap in r²SCAN of a compound with moments on an open d shell can be several times too narrow."]}, "run_times": {"this_property": ["r²SCAN relaxation in a fixed cell, 3 runs (14 atoms, 5×5×5 k-mesh, spin-polarised): from 16 s (1 step) to 22 s (4 steps) on 16 vCPUs (AMD EPYC), summing to 60 s.", "r²SCAN single point with band energies, 3 runs (14 atoms, 5×5×5 k-mesh, bands at 11 k-points, spin-polarised): 23 to 27 s each on 4 vCPUs (AMD EPYC), summing to 74 s.", "Together these used 21 vCPU-minutes."]}}